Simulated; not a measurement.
{"formula": "HfSe5", "space_group": "Cmcm", "property": "Bader charges", "method": {"name": "r²SCAN+rVV10, with Bader's analysis of the density", "program": "our DFT code", "known_error": "In our tests on over 100 crystals, our DFT code's and VASP's mean charges of an element differed by 0.01 e in the median, and by about 0.3 e at most, in perchlorates, where our DFT code's match a calculation with all the electrons."}, "notes": ["Sites are numbered by element in the order of the structure's list, and are given only where an element's atoms differ by 0.05 e or more.", "A Bader charge is not an oxidation state: in a salt it's usually smaller, and in an alloy it also counts how the atoms share the space.", "Our own script averages the atoms' charges, and gives any maximum of the density on a bond between two like atoms of a non-metal or metalloid to those atoms.", "Electrons between the atoms, as in an electride, count as an atom's unless the density has a maximum there.", "The values leave out spin–orbit coupling.", "The remaining notes are on the crystal's structure and ground state.", "The ground state's two gaps alone don't show whether spin–orbit coupling has inverted the bands."], "caution": "The crystal's structure or ground state is in some doubt; see the notes after the results.", "values": {"mean_charges_e": {"Hf": 1.98, "Se": -0.4}, "charges_of_unlike_sites_e": {"Se1": -0.7, "Se2": -0.15, "Se3": -0.49}, "mean_basin_volumes_Å3": {"Hf": 12.6, "Se": 28.3}}, "structure": {"cell": {"a": 3.679, "b": 13.747, "c": 12.333}, "sites": [["Hf", "4c", 0, 0.178, 0.25], ["Se", "4c", 0, 0.8235, 0.25], ["Se", "8f", 0, 0.2829, 0.0606], ["Se", "8f", 0, 0.4382, 0.6536]], "relaxed_in": "r²SCAN+rVV10", "starting_structure": "a calculated one from the Open Quantum Materials Database"}, "ground_state": {"method": "r²SCAN+rVV10", "program": "our DFT code", "energy_above_hull_meV_per_atom": 29, "magnetic_order": "none"}, "notes_on_the_results": {"notes": ["The remaining notes are on the crystal's structure and ground state.", "The ground state's bands, in r²SCAN+rVV10, touch or overlap only slightly, and that functional can close a real gap."]}, "run_times": {"this_property": ["Our DFT code, r²SCAN+rVV10 single point with Bader charges (12 atoms, 180 k-points): 16 s on 16 vCPUs (AMD EPYC)."]}}